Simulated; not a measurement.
{"what": "The passage of one Cr atom through monolayer 1H-MoS₂ with two S vacancies, one in each face and as close as they can be, at 4% biaxial tension.", "series": ["Metals through monolayer 1H-MoS₂ with two S vacancies, one in each face and as close as they can be, at 4% biaxial tension (the metal changes)", "Cr through monolayer 1H-MoS₂ with two S vacancies, one in each face and as close as they can be, under biaxial tension (the strain changes)"], "method": "Plane-wave PAW DFT in our DFT code, with a smooth cutoff about 480 eV, Gaussian smearing of 0.01 eV, a dipole correction and a search for lower electronic states at each minimum and top. Structures, and every value that names no other method, are from r²SCAN+rVV10 on Γ alone, at its own lattice constant. The values of HSE06+rVV10, rev-vdW-DF2, RPBE are single points at those structures, and not their own minima or saddles. HSE06's rVV10 has our DFT code's own fitted damping. RPBE has no dispersion. Each value under energies includes the change that r²SCAN+rVV10 gave on a Γ-centred 3×3 k-mesh. The periodic cell is neutral, with one guest, and the sheet free-standing, with no substrate, metal film or field. Energies are static, with no zero-point or thermal terms, and with collinear spin and no spin–orbit coupling.", "search": "The learned potential PET-MAD-S 1.6 proposed the structures: it dropped the atom on up to ten spots of each face (or of one, where they're alike) and put it at 16 random places in the sheet, all within 2.5 Å of the defect's middle, and relaxed 15 ways through, of which 1 had its minima relaxed in DFT. The minima and tops given here were then relaxed in r²SCAN+rVV10, with every atom free and the cell fixed, the tops by a climbing elastic band. The atom was also dropped into the widest channel in r²SCAN+rVV10 itself. The path is the lowest over all those hops, which may be joined through copies by symmetry. Hops that looked far lower than the highest weren't climbed. No path was tried on which the atom stays behind in place of one of the sheet's, so a lower route may exist. The landings and the path were chosen on the coarser k-mesh. In choosing the deepest minimum, one more within 0.15 eV of the lowest was also compared on the finer one.", "lab_check": "The barriers are unchecked, as we found no measured one for a metal's passage through a known opening. Against related measurements, mostly on supported sheets or bulk crystals, r²SCAN+rVV10 missed two of our marks. Taking a top under the free atom's energy plus 0.3 eV as passable, it gave 4 of 5 reported outcomes (3 of them inferred with DFT's help), but not the only one that was blocked, Au at bilayer silica. For K on graphene it gave a binding 46% (0.46 eV) stronger, and a height just over 7% lower, than those on graphite, against marks of 25% and 7%. It met our marks on 6 bond lengths in graphene's holes (1.2% off on average; 4 are EXAFS fits of N-doped carbon powders) and on adatoms' sites and magnetism (5 of 6 right, but not Co's site).", "known_errors": "The search can miss a lower path or minimum. A second one, with other random starts and twice the effort, moved 5 of 58 random cases' barriers by over 0.1 eV: one down by 0.4 eV (53%), and four up by 8 to 14%. Another learned potential led DFT to a barrier over 0.1 eV lower in 2 of 27 (by 4 to 5%), and to such a deeper minimum in 1 of 28 (by 7% of its binding). Cells about twice as large moved 10 barriers by 0.05 eV on average (1.5% of their mean, but 45% of the smallest), and their binding energies by up to 7%, though the cases that depend most on the k-mesh weren't among them. In 4 cases VASP, on the same structures, differed by up to 0.02 eV in the barrier (at most 8%) and up to 0.13 eV in the binding energy (29% of that one).", "definitions": "A minimum counts if the guest has pulled none of the sheet's atoms from its place and lies within 3.3 Å of the defect's axis, or else only where no other was found. A landing is the lowest such one that an atom dropped from that side relaxed into, which can lie within the sheet, or at which the proposed paths stopped at over 2.1 Å from the middle on that side, if the way from there has the same top. A barrier is the path's top over that landing, so it leaves out the energy to get away again afterwards. The binding energy is the free atom's and the empty sheet's, less that of the deepest minimum that counts, which needn't lie on the path. A height is over the sheet's middle plane, as that lies about the atom. The solid metal is antiferromagnetic bcc Cr.", "empty_sheet": {"cell": "Mo27S52", "unstrained_lattice_constant_A": 3.172, "faces_are_alike": true, "widest_straight_channel_radius_to_the_nuclei_A": 1.82, "cell_moment_muB": {"r²SCAN+rVV10": 0.0, "HSE06+rVV10": 0.0, "rev-vdW-DF2": 0.0, "RPBE": 0.0}, "highest_filled_and_lowest_empty_level_from_the_upper_vacuum_eV": {"r²SCAN+rVV10": [-5.85, -5.18], "HSE06+rVV10": [-6.15, -5.05]}, "about": "This is the lowest form that was found from starts near the plain cut. One whose atoms have hopped to other sites could be lower.", "largest_move_as_the_opening_relaxed_A": 0.15}, "free_atom_moment_muB": {"r²SCAN+rVV10": 6.0, "HSE06+rVV10": 6.0, "rev-vdW-DF2": 6.0, "RPBE": 6.0}, "outcome": "In r²SCAN+rVV10 the cell's moment is 4 μB at the upper landing and 2 at the top, so the barrier assumes that the spin changes freely on the way.", "energies": {"barrier_from_above_eV": {"r²SCAN+rVV10": 1.82, "HSE06+rVV10": 1.85, "rev-vdW-DF2": 1.45, "RPBE": 1.89}, "binding_energy_eV": {"r²SCAN+rVV10": 3.07, "HSE06+rVV10": 3.25, "rev-vdW-DF2": 3.01, "RPBE": 2.42}, "top_over_the_free_atom_eV": {"r²SCAN+rVV10": -1.25, "HSE06+rVV10": -1.4, "rev-vdW-DF2": -1.56, "RPBE": -0.54}, "deepest_minimum_over_the_solid_metal_eV": {"r²SCAN+rVV10": 0.68}, "top_over_the_solid_metal_eV": {"r²SCAN+rVV10": 2.5}, "deepest_minimum_over_an_adatom_on_the_perfect_sheet_eV": {"r²SCAN+rVV10": -1.21, "HSE06+rVV10": -1.37, "rev-vdW-DF2": -1.22, "RPBE": -1.24}, "top_over_an_adatom_on_the_perfect_sheet_eV": {"r²SCAN+rVV10": 0.61, "HSE06+rVV10": 0.48, "rev-vdW-DF2": 0.22, "RPBE": 0.65}}, "agreement": {"barrier_from_above": "The 4 functionals span 0.44 eV (24% of r²SCAN+rVV10's value), and agree on the sign.", "binding_energy": "The 4 functionals span 0.83 eV (27% of r²SCAN+rVV10's value), and agree on the sign.", "top_over_the_free_atom": "The 4 functionals span 1.02 eV (82% of r²SCAN+rVV10's value), and agree on the sign."}, "rates": {"about": "log₁₀ of the passages a second of an atom at the upper landing, by Arrhenius's law with an assumed, and not calculated, attempt frequency of 10¹³ per second. It leaves out getting away on the far side, and the atom's leaving by easier ways.", "at_100_C": {"r²SCAN+rVV10": -11.6, "HSE06+rVV10": -12.0, "rev-vdW-DF2": -6.6, "RPBE": -12.5, "spread_in_decades": 5.9}, "at_400_C": {"r²SCAN+rVV10": -0.6, "HSE06+rVV10": -0.9, "rev-vdW-DF2": 2.1, "RPBE": -1.2, "spread_in_decades": 3.3}}, "landing_from_above": {"height_A": 2.02, "nearest_neighbours_A": {"Mo": [2.69, 2.7, 2.96]}, "guest_hirshfeld_moment_muB": 4.15, "guest_bader_charge_e": 0.7, "largest_move_of_a_sheet_atom_A": 0.18, "cell_moment_muB": {"r²SCAN+rVV10": 4.0, "HSE06+rVV10": 4.0, "rev-vdW-DF2": 4.0, "RPBE": 4.0}, "highest_filled_and_lowest_empty_level_from_the_upper_vacuum_eV": {"r²SCAN+rVV10": [-5.58, -4.94], "HSE06+rVV10": [-5.89, -4.78]}}, "top_of_the_path": {"height_A": -0.0, "nearest_neighbours_A": {"Mo": [2.36, 2.36, 2.36]}, "guest_hirshfeld_moment_muB": 3.03, "guest_bader_charge_e": 0.29, "largest_move_of_a_sheet_atom_A": 0.61, "cell_moment_muB": {"r²SCAN+rVV10": 2.0, "HSE06+rVV10": 2.0, "rev-vdW-DF2": 2.0, "RPBE": 2.0}, "highest_filled_and_lowest_empty_level_from_the_upper_vacuum_eV": {"r²SCAN+rVV10": [-5.85, -5.52], "HSE06+rVV10": [-6.09, -5.41]}, "energy_of_bending_the_sheet_alone_eV": 1.83}, "path": {"about": "From above to below, in r²SCAN+rVV10, without the finer mesh. Energies count from the landing from above, and the images' include the smearing's entropy.", "steps": [{"minimum_eV": 0.0, "height_A": 2.02, "nearest_neighbours_A": {"Mo": [2.69, 2.7, 2.96]}}, {"hop": "climbed", "top_eV": 0.18, "images_height_A": [2.02, 1.93, 1.75, 1.67, 1.59], "images_eV": [0.0, 0.03, 0.18, 0.14, 0.13], "images_cell_moment_muB": [4.0, 4.0, 4.0, 2.0, 2.0]}, {"minimum_eV": 0.13, "height_A": 1.59, "nearest_neighbours_A": {"Mo": [2.59, 2.59, 2.59]}}, {"hop": "climbed", "top_eV": 1.8, "images_height_A": [1.59, 0.93, -0.0, -0.65, -1.19, -1.59], "images_eV": [0.13, 0.73, 1.8, 1.14, 0.41, 0.13], "images_cell_moment_muB": [2.0, 2.0, 2.0, 2.0, 2.0, 2.0]}, {"minimum_eV": 0.13, "height_A": -1.59, "nearest_neighbours_A": {"Mo": [2.59, 2.59, 2.59]}}, {"hop": "a copy of another by symmetry", "top_eV": 0.18, "images_height_A": [-1.59, -1.67, -1.75, -1.93, -2.02], "images_eV": [0.13, 0.14, 0.18, 0.03, 0.0], "images_cell_moment_muB": [2.0, 2.0, 4.0, 4.0, 4.0]}, {"minimum_eV": 0.0, "height_A": -2.02, "nearest_neighbours_A": {"Mo": [2.69, 2.7, 2.96]}}], "crosses_this_far_from_the_axis_A": 0.0}, "structures": {"about": "Cartesian positions in Å, from r²SCAN+rVV10, of the guest and of 24 of the sheet's atoms about its way.", "cell": [[14.847, 8.572, 0.0], [-14.847, 8.572, 0.0], [0.0, 0.0, 17.0]], "empty": ["Mo 3.23 -1.87 0.00", "Mo 1.52 0.88 0.00", "S 3.18 0.02 1.52", "S 3.18 0.02 -1.52", "Mo 4.91 0.96 0.00", "Mo -1.52 0.88 0.00", "Mo -3.28 3.77 0.00", "S -1.61 2.75 1.52", "S -1.61 2.75 -1.52", "Mo 0.00 3.73 0.00", "S 1.61 2.75 1.52", "S 1.61 2.75 -1.52", "Mo 3.28 3.77 0.00", "Mo -1.62 -4.73 0.00", "Mo -3.23 -1.87 0.00", "S -1.57 -2.77 1.52", "S -1.57 -2.77 -1.52", "Mo 1.62 -4.73 0.00", "Mo 0.00 -1.75 0.00", "S 1.57 -2.77 1.52", "S 1.57 -2.77 -1.52", "Mo -4.91 0.96 0.00", "S -3.18 0.02 1.52", "S -3.18 0.02 -1.52"], "landing_from_above": ["Cr -0.40 -0.21 1.99", "Mo 3.27 -1.89 0.00", "Mo 1.53 0.87 0.02", "S 3.19 -0.01 1.53", "S 3.19 0.01 -1.51", "Mo 4.90 0.95 0.02", "Mo -1.60 1.00 -0.09", "Mo -3.30 3.81 -0.02", "S -1.64 2.80 1.49", "S -1.62 2.88 -1.56", "Mo -0.01 3.78 0.00", "S 1.59 2.76 1.52", "S 1.60 2.76 -1.50", "Mo 3.28 3.77 0.02", "Mo -1.63 -4.74 0.00", "Mo -3.26 -1.88 -0.01", "S -1.55 -2.75 1.50", "S -1.62 -2.81 -1.53", "Mo 1.65 -4.76 -0.02", "Mo 0.07 -1.88 -0.08", "S 1.61 -2.82 1.50", "S 1.68 -2.84 -1.56", "Mo -4.92 0.96 0.00", "S -3.16 0.03 1.50", "S -3.25 0.00 -1.54"], "top_of_the_path": ["Cr 0.00 0.00 0.00", "Mo 3.28 -1.89 0.00", "Mo 2.04 1.18 0.00", "S 3.41 0.00 1.56", "S 3.41 0.00 -1.56", "Mo 5.05 0.93 0.00", "Mo -2.04 1.18 0.00", "Mo -3.33 3.91 0.00", "S -1.70 2.95 1.56", "S -1.70 2.95 -1.56", "Mo 0.00 3.79 0.00", "S 1.70 2.95 1.56", "S 1.70 2.95 -1.56", "Mo 3.33 3.91 0.00", "Mo -1.72 -4.84 0.00", "Mo -3.28 -1.89 0.00", "S -1.70 -2.95 1.56", "S -1.70 -2.95 -1.56", "Mo 1.72 -4.84 0.00", "Mo 0.00 -2.36 0.00", "S 1.70 -2.95 1.56", "S 1.71 -2.95 -1.56", "Mo -5.05 0.93 0.00", "S -3.41 0.00 1.56", "S -3.41 0.00 -1.56"]}, "run_times": ["relaxation with r²SCAN+rVV10 in our DFT code (3 atoms): 6 s on 8 vCPUs (AMD EPYC).", "starting structures, relaxed by the learned potential PET-MAD-S 1.6 (79 atoms): 63 s on 4 vCPUs (AMD EPYC).", "r²SCAN+rVV10 relaxations in our DFT code, with searches for lower electronic states, 18 runs (79 to 80 atoms): 174 to 1,118 s each on 16 vCPUs (AMD EPYC, AMD EPYC 9755, Intel Xeon).", "a search for resting places and paths, by the learned potential PET-MAD-S 1.6 (80 atoms): 708 s on 8 vCPUs (Intel Xeon).", "r²SCAN+rVV10 climbing elastic band in our DFT code, with a search for lower electronic states at its top, 2 runs (80 atoms): 1,506 to 1,721 s each on 16 vCPUs (AMD EPYC 9755).", "single points in our DFT code, with searches for lower electronic states, by r²SCAN+rVV10, rev-vdW-DF2, RPBE, 5 runs (1 to 80 atoms): 35 to 1,305 s each on 16 vCPUs (AMD EPYC, AMD EPYC 9755, Intel Xeon).", "HSE06+rVV10 single point in our DFT code, started from r²SCAN+rVV10's, with searches for lower electronic states, 3 runs (79 to 80 atoms): 55 to 86 s each on one H100.", "single points in our DFT code, with searches for lower electronic states, by r²SCAN+rVV10 (79 atoms): 215 s on 16 vCPUs (AMD EPYC).", "HSE06+rVV10 single point in our DFT code, started from r²SCAN+rVV10's, with searches for lower electronic states (1 atoms): 17 s on one H200.", "r²SCAN+rVV10 relaxation of the solid metal in our DFT code (2 atoms): 10 s on 8 vCPUs (AMD EPYC)."]}